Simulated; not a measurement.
{"formula": "CeP7", "space_group": "P2_1/c", "property": "relaxed structure and formation energy", "method": {"name": "r²SCAN", "program": "dft", "known_error": "On compounds other than oxides and halides in our tests, it missed measured formation enthalpies by 0.06 eV per atom and volumes by 1.6% on average. Its competing phases and elements may have used any of our builds. Put on one zero, their energies agreed within 0.13 meV per atom in nine of ten, but about one magnetic run in fifty ended in another state."}, "notes": ["A learned potential took the relaxation's first steps, and DFT finished it. No distortion of lower symmetry was looked for, except any that an order of spins or orbitals brings, so the crystal may be unstable against one.", "The hull is built from a list of measured and predicted phases of these elements, in the same method. Most of those were relaxed by a learned potential and then loosely by DFT, which in a few left the potential's cell as it was.", "A label such as P1 counts that element's sites, in the structure's order.", "The formation energy is relative to fcc Ce and black P (measured enthalpies usually start from red P or else from white P, which lies higher).", "r²SCAN leaves the 4f electron of trivalent Ce at the Fermi level, which can make an insulator a metal. A partly filled 4f shell has several states in r²SCAN, and a calculation can end in one that is up to 0.1 eV per atom above the lowest.", "In our tests on intermetallic compounds and pnictides of trivalent Ce, HSE06 narrowed the gap in over a third, and widened it in most others. So the gap in r²SCAN can be too wide as well as too narrow.", "r²SCAN can choose the wrong magnetic order, or give one to a crystal that really has none.", "The moment on Ce is the spin alone, without the orbital moment, which opposes the spin and is usually larger."], "structure": {"cell": {"a": 6.973, "b": 11.689, "c": 10.275, "beta": 129.39}, "sites": [["Ce", "4e", 0.1137, 0.1518, 0.2158], ["P", "4e", 0.1634, 0.0119, 0.5077], ["P", "4e", 0.2635, 0.5993, 0.6773], ["P", "4e", 0.2858, 0.7197, 0.2499], ["P", "4e", 0.2985, 0.6618, 0.0497], ["P", "4e", 0.3116, 0.0341, 0.9088], ["P", "4e", 0.3134, 0.1899, 0.0276], ["P", "4e", 0.362, 0.1139, 0.7377]], "relaxed_in": "r²SCAN", "before_relaxation": {"source": "a guess, made by putting other elements into another crystal's structure, and relaxing or resizing it with learned potentials", "space_group": "P2_1/c", "cell": {"a": 6.913, "b": 11.623, "c": 10.234, "beta": 128.81}, "sites": [["Ce", "4e", 0.1131, 0.1508, 0.2166], ["P", "4e", 0.1629, 0.0126, 0.5059], ["P", "4e", 0.2598, 0.6006, 0.6719], ["P", "4e", 0.2863, 0.7178, 0.25], ["P", "4e", 0.2971, 0.6615, 0.048], ["P", "4e", 0.3119, 0.0338, 0.9081], ["P", "4e", 0.3149, 0.1919, 0.0266], ["P", "4e", 0.3607, 0.1133, 0.7361]]}}, "values": {"formation_energy_eV_per_atom": -0.495, "energy_above_hull_meV_per_atom": 0, "cohesive_energy_eV_per_atom": 3.95, "band_gap_eV": 0.49, "gap_is_direct": false, "least_direct_gap_eV": 0.51, "density_g_per_cm3": 3.66, "volume_Å3_per_atom": 20.23, "magnetic_order": "ferrimagnetic", "kind_of_order_is_decided_in_this_method": true, "net_moment_μB_per_formula_unit": 0.5, "dimensions_of_bonding": 3, "is_polar": false, "nearest_neighbours_Å": {"P–P": 2.16, "Ce–P": 3.05}, "neighbours": {"Ce": "10 P at 3.05 to 3.24 Å [3 more P at 3.98 to 4.05 Å]", "P1, P5 and P7": "3 P at 2.16 to 2.21 Å and 1 Ce at 3.17 to 3.23 Å", "P2, P4 and P6": "2 P at 2.16 to 2.25 Å (89 to 105° apart) and 2 Ce at 3.05 to 3.24 Å", "P3": "3 P (2 at 2.22 and 1 at 2.25 Å) and 1 Ce at 3.12 Å"}, "lowest_mixture_of_other_formulas": [{"formula": "CeP5", "space_group": "P2_1/m", "share_of_atoms": 0.75, "formation_energy_eV_per_atom": -0.652, "structure_is_from": "the Materials Project"}, {"formula": "P", "share_of_atoms": 0.25}], "energy_above_that_mixture_meV_per_atom": -6}, "notes_on_the_results": {"notes": ["Through its 10 P, Ce shares an edge with 1 Ce, and corners with 4 Ce.", "Learned potentials relaxed some other structures of this formula and put them higher, and DFT didn't calculate them, so one may still be lower. The nearest is in space group P2_12_12_1, and is estimated to lie about 40 meV per atom higher.", "The relaxed crystal is itself among the listed phases, one built by analogy with a form of LaP₇.", "Both edges of the gap belong to the majority spin. Its gap is called direct or indirect in the zone of the magnetic cell, which is twice as large as the crystal's primitive cell and folds its bands."]}, "run_times": {"relaxation_and_ground_state": ["The learned potential PET-MAD, first guess at the structure, which DFT may not use (32 atoms): 18 s on 4 vCPUs (AMD EPYC).", "r²SCAN single point, 13 runs (spin-polarised): from 61 s (32 atoms, 24 k-points, light settings) to 42 min (32 atoms, 72 k-points) on 16 vCPUs (Intel Xeon), summing to 2.4 h.", "r²SCAN single point (64 atoms, 32 k-points, spin-polarised): 53 min on 32 vCPUs (Intel Xeon).", "r²SCAN relaxation, with its SCF unconverged (32 atoms, 36 k-points, spin-polarised): 3.6 min on 16 vCPUs (Intel Xeon).", "r²SCAN relaxation, 2 runs (spin-polarised): 12 min (32 atoms, 36 k-points, 7 steps) and 40 min (64 atoms, 32 k-points, 2 steps) on 32 vCPUs (Intel Xeon).", "r²SCAN single point (32 atoms, 24 k-points, light settings): 32 s on 4 vCPUs (Intel Xeon).", "r²SCAN single point, 8 runs (spin-polarised): from 30 s (64 atoms, 12 k-points, light settings) to 2.8 min (64 atoms, 32 k-points) on 16 vCPUs (Intel Xeon), summing to 9.6 min.", "r²SCAN single point, with its SCF unconverged, 2 runs (64 atoms, 12 k-points, spin-polarised, light settings): 7.5 to 9.8 min each on 16 vCPUs (Intel Xeon).", "r²SCAN single point with band energies, 3 runs (64 atoms, 32 k-points, spin-polarised): from 2.4 min (bands at 25 k-points) to 6.1 min (bands at 80 k-points) on 16 vCPUs (Intel Xeon), summing to 12 min.", "Together these used 105 vCPU-hours."]}}